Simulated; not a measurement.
{"formula": "MgMnPd6", "space_group": "P4/mmm", "property": "relaxed structure and formation energy", "method": {"name": "r²SCAN", "program": "dft", "known_error": "On magnetic metals in our tests, it missed measured formation enthalpies by 0.08 eV per atom and volumes by 2% on average. Its competing phases and elements may have used any of our builds. Put on one zero, their energies agreed within 0.13 meV per atom in nine of ten, but about one magnetic run in fifty ended in another state."}, "notes": ["A learned potential took the relaxation's first steps, and DFT finished it. No distortion of lower symmetry was looked for, except any that an order of spins or orbitals brings, so the crystal may be unstable against one.", "The hull is built from a list of measured and predicted phases of these elements, in the same method. Most of those were relaxed by a learned potential and then loosely by DFT, which in a few left the potential's cell as it was.", "In our tests the cohesive energies of 22 transition metals missed by 0.4 eV per atom on average, and a compound carries its elements' errors in proportion.", "The states at the Fermi level are averaged over about 0.1 eV.", "A label such as Pd1 counts that element's sites, in the structure's order.", "The formation energy is relative to hcp Mg, antiferromagnetic δ-Mn (lower in r²SCAN than its usual form) and fcc Pd (ferromagnetic in r²SCAN, unlike the real metal; the moments lower that metal by about 10 meV per Pd atom).", "r²SCAN can give a metal moments that are too large, or that the real one lacks, and can choose the wrong order."], "values": {"formation_energy_eV_per_atom": -0.413, "energy_above_hull_meV_per_atom": 5, "cohesive_energy_eV_per_atom": 4.11, "band_gap_eV": 0.0, "states_at_fermi_level_per_eV_per_atom": 0.85, "unenhanced_sommerfeld_coefficient_mJ_per_K2_per_mol_of_atoms": 2.01, "density_g_per_cm3": 9.92, "volume_Å3_per_atom": 15.02, "magnetic_order": "antiferromagnetic", "kind_of_order_is_decided_in_this_method": true, "net_moment_μB_per_formula_unit": 0.0, "dimensions_of_bonding": 3, "is_polar": false, "nearest_neighbours_Å": {"Mn–Pd": 2.75, "Pd–Pd": 2.75, "Mg–Pd": 2.77}, "neighbours": {"Mg": "12 Pd (4 at 2.77 and 8 at 2.79 Å) [cuboctahedron]", "Mn": "12 Pd (8 at 2.75 and 4 at 2.77 Å) [cuboctahedron]", "Pd1": "4 Mg at 2.77 Å and 8 Pd at 2.79 Å [cuboctahedron]", "Pd2": "8 Pd at 2.75 Å and 4 Mn at 2.77 Å [cuboctahedron]", "Pd3": "2 Mn at 2.75 Å, 8 Pd (2 at 2.75, 4 at 2.77 and 2 at 2.79 Å) and 2 Mg at 2.79 Å [cuboctahedron]"}, "shortest_distances_of_other_pairs_Å": {"Mg–Mg": 3.91, "Mn–Mn": 3.91, "Mg–Mn": 3.92}, "lowest_mixture_of_other_formulas": [{"formula": "MgPd3", "space_group": "I4/mmm", "share_of_atoms": 0.5, "formation_energy_eV_per_atom": -0.471, "structure_is_from": "the Materials Project"}, {"formula": "MnPd3", "space_group": "I4/mmm", "share_of_atoms": 0.5, "formation_energy_eV_per_atom": -0.364, "structure_is_from": "the Materials Project"}], "energy_above_that_mixture_meV_per_atom": 5}, "structure": {"cell": {"a": 3.914, "c": 7.843}, "sites": [["Mg", "1a", 0, 0, 0], ["Mn", "1b", 0, 0, 0.5], ["Pd", "1c", 0.5, 0.5, 0], ["Pd", "1d", 0.5, 0.5, 0.5], ["Pd", "4i", 0, 0.5, 0.253]], "relaxed_in": "r²SCAN", "before_relaxation": {"source": "a calculated one from the Alexandria database", "space_group": "P4/mmm", "cell": {"a": 3.943, "c": 7.897}, "sites": [["Mg", "1a", 0, 0, 0], ["Mn", "1b", 0, 0, 0.5], ["Pd", "1c", 0.5, 0.5, 0], ["Pd", "1d", 0.5, 0.5, 0.5], ["Pd", "4i", 0, 0.5, 0.2545]]}}, "notes_on_the_results": {"notes": ["Another structure of this formula, one from OQMD in space group I4mm, lies 2 meV per atom below the crystal, which counts as a tie, and has nearly the same volume."]}, "run_times": {"relaxation_and_ground_state": ["The learned potential PET-OMat, first guess at the structure, which DFT may not use (8 atoms): 8 s on 4 vCPUs (AMD EPYC).", "r²SCAN single point, 9 runs (spin-polarised): from 9 s (8 atoms, 64 k-points) to 59 s (8 atoms, 810 k-points) on 4 vCPUs, summing to 3.5 min.", "r²SCAN single point, 3 runs (16 atoms, spin-polarised): from 12 s (192 k-points, light settings) to 22 s (392 k-points) on 16 vCPUs (AMD EPYC), summing to 48 s.", "r²SCAN relaxation (8 atoms, 294 k-points, spin-polarised, 5 steps): 10 s on 16 vCPUs (AMD EPYC).", "r²SCAN single point with band energies (16 atoms, 392 k-points, bands at 111 k-points, spin-polarised): 36 s on 16 vCPUs (AMD EPYC).", "Together these used 40 vCPU-minutes."]}}